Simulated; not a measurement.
{"formula": "PmAcS3", "space_group": "Pnma", "property": "effective masses", "method": {"name": "r²SCAN+rVV10 without spin–orbit coupling or phonons, as the bare bands' conductivity masses, averaged over each edge's carriers at 300 K", "program": "Our DFT code and BoltzTraP2 26.3.1", "known_error": "We have no test with 4f electrons in the core, and in our tests against HSE06 with spin–orbit coupling, r²SCAN's mean masses were 8% off for the electrons of 12 semiconductors and 13% off for the holes of nine, which were mostly too light."}, "notes": ["A carrier's mass is the harmonic mean over directions.", "The distance to the next band is the least at one k-point, among the states within 0.1 eV of the edge.", "Spin–orbit coupling on its heavy atoms can change the masses markedly.", "Real 4f levels, which are left out, can lie within the gap, and then take the place of a band edge.", "The remaining notes are on the crystal's structure and ground state.", "Pm is calculated as trivalent, with its 4f electrons held in the core, so their moment and levels are left out. Its PAW file is pslibrary's, regenerated with an added f projector that was set by agreement with VASP.", "The gap in r²SCAN+rVV10 is typically 20 to 30% too narrow, by our tests.", "The ground state's values with spin–orbit coupling are our DFT code's without it, plus the changes that VASP finds in r²SCAN, since our DFT code can't add it with our PAW files that hold 4f electrons in the core."], "values": {"electron_mass_mₑ": 0.44, "electron_masses_by_direction_mₑ": {"along b": 0.41, "along c": 0.46, "along a": 0.46}, "electron_density_of_states_mass_mₑ": 0.43, "effective_density_of_conduction_states_at_300_K_per_cm3": 7.2e+18, "conduction_bottom_at": "Γ", "distance_to_the_next_conduction_band_eV": 0.5, "hole_mass_mₑ": 1.2, "hole_masses_by_direction_mₑ": {"along a": 1.0, "along b": 1.2, "along c": 1.4}, "hole_density_of_states_mass_mₑ": 2.2, "effective_density_of_valence_states_at_300_K_per_cm3": 8.2e+19, "valence_top_at": "Γ", "distance_to_the_next_valence_band_eV": 0.0}, "structure": {"cell": {"a": 7.628, "b": 4.199, "c": 15.85}, "sites": [["Pm", "4c", 0.2301, 0.25, 0.0445], ["Ac", "4c", 0.3569, 0.25, 0.801], ["S", "4c", 0.1281, 0.25, 0.4416], ["S", "4c", 0.3492, 0.25, 0.2149], ["S", "4c", 0.4879, 0.25, 0.6047]], "relaxed_in": "r²SCAN+rVV10", "starting_structure": "a calculated one from the Alexandria database"}, "ground_state": {"method": "r²SCAN+rVV10", "program": "our DFT code", "energy_above_hull_meV_per_atom": 0, "magnetic_order_without_4f_moments": "none"}, "run_times": {"this_property": ["Our DFT code, r²SCAN+rVV10 single point with band energies, 6 runs (20 atoms, 24 k-points): from 30 s (bands at 32 k-points) to 5.0 min (bands at 320 k-points) on 16 vCPUs (Intel Xeon), summing to 12 min.", "BoltzTraP2, band interpolation and Boltzmann transport (20 atoms, 7 bands, 642 irreducible k-points): 10 s on 4 vCPUs (AMD EPYC).", "Together these used 3.2 vCPU-hours."]}}